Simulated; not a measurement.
{"formula": "MnFe7(PO4)8", "space_group": "Pm", "property": "magnetic ground state among collinear orders", "method": {"name": "r²SCAN+U (U = 1.7 eV on Mn and 2.5 eV on Fe)", "program": "dft", "known_error": "On oxides and halides with a U in our tests, it told rightly whether a magnet has a net moment or is an antiferromagnet in 158 of 184, missed measured ordered moments by 0.3 μB on average, and gave an order to 10 of 11 that really have none. Its competing phases and elements may have used any of our builds. Put on one zero, their energies agreed within 0.13 meV per atom in nine of ten, but about one magnetic run in fifty ended in another state."}, "notes": ["The moments are spins alone, and a site's is that within a sphere whose radius is about 0.4 of its atom's shortest bond.", "A label such as Fe1 counts that element's sites, in the structure's order.", "In our tests on oxides, the gap in r²SCAN with a U missed measured ones by 0.5 eV on average, and was about as often too wide as too narrow."], "caution": "Some of these results are doubtful; see the notes after them.", "structure": {"cell": {"a": 4.804, "b": 11.655, "c": 9.825, "beta": 90.26}, "sites": [["Mn", "1a", 0.0163, 0, -0.0012], ["Fe", "1a", 0.4, 0, 0.507], ["Fe", "1b", 0.3979, 0.5, 0.5079], ["Fe", "1b", 0.9909, 0.5, 0.0088], ["Fe", "2c", 0.494, 0.2501, 0.0575], ["Fe", "2c", 0.8993, 0.2508, 0.5561], ["P", "1a", 0.5429, 0, 0.1827], ["P", "1a", 0.8509, 0, 0.6882], ["P", "1b", 0.5446, 0.5, 0.189], ["P", "1b", 0.8463, 0.5, 0.6879], ["P", "2c", 0.0434, 0.2521, 0.876], ["P", "2c", 0.3447, 0.2497, 0.3761], ["O", "1a", 0.1615, 0, 0.6646], ["O", "1a", 0.2266, 0, 0.1579], ["O", "1a", 0.5925, 0, 0.3354], ["O", "1a", 0.79, 0, 0.8405], ["O", "1b", 0.1567, 0.5, 0.6632], ["O", "1b", 0.2336, 0.5, 0.1645], ["O", "1b", 0.607, 0.5, 0.3402], ["O", "1b", 0.7848, 0.5, 0.8389], ["O", "2c", 0.1056, 0.2519, 0.725], ["O", "2c", 0.1914, 0.3537, 0.9513], ["O", "2c", 0.1939, 0.1497, 0.9492], ["O", "2c", 0.1984, 0.1476, 0.4514], ["O", "2c", 0.1987, 0.3521, 0.4509], ["O", "2c", 0.2815, 0.2502, 0.2251], ["O", "2c", 0.6855, 0.1035, 0.1118], ["O", "2c", 0.6557, 0.2494, 0.4011], ["O", "2c", 0.6916, 0.3978, 0.1145], ["O", "2c", 0.7333, 0.2514, 0.9006], ["O", "2c", 0.6986, 0.3978, 0.6131], ["O", "2c", 0.7018, 0.102, 0.6142]], "relaxed_in": "r²SCAN+U (U = 1.7 eV on Mn and 2.5 eV on Fe)", "starting_structure": "a calculated one from the Materials Project"}, "values": {"magnetic_order": "ferrimagnetic", "kind_of_order_is_decided_in_this_method": false, "net_moment_μB_per_formula_unit": 1.0, "magnetisation_T": 0.021, "site_moments_μB": {"Mn": -3.29, "Fe1": -3.98, "Fe2": -3.97, "Fe3": -3.97, "Fe4": 3.98, "Fe5": 3.97, "O1": -0.09, "O3": -0.07, "O5": -0.09, "O6": -0.09, "O7": -0.09, "O8": -0.08, "O9": 0.09, "O11": 0.05, "O14": 0.08, "O15": 0.06, "O16": 0.09, "O18": 0.09}, "list_of_orders": [{"order": "spins opposed in all of the Fe4–Mn pairs at 3.75 Å, all of the Fe2–Fe5 pairs at 3.81 Å, all of the Fe1–Fe5 pairs at 3.82 Å, all of the Fe3–Fe4 pairs at 3.82 Å, all of the Fe1–Mn pairs at 5.17 Å and none of the Fe4–Fe5 pairs at 5.26 Å", "energy_meV_per_magnetic_atom": -49}, {"order": "the ground state's order (spins opposed in all of the Fe4–Mn pairs at 3.75 Å, all of the Fe2–Fe5 pairs at 3.81 Å, all of the Fe1–Fe5 pairs at 3.82 Å, all of the Fe3–Fe4 pairs at 3.82 Å, none of the Fe1–Mn pairs at 5.17 Å and none of the Fe4–Fe5 pairs at 5.26 Å)", "energy_meV_per_magnetic_atom": -48}, {"order": "spins opposed in all of the Fe4–Mn pairs at 3.75 Å, all of the Fe2–Fe5 pairs at 3.81 Å, all of the Fe1–Fe5 pairs at 3.82 Å, all of the Fe3–Fe4 pairs at 3.82 Å, all of the Fe1–Mn pairs at 5.17 Å and all of the Fe4–Fe5 pairs at 5.26 Å", "energy_meV_per_magnetic_atom": -47}, {"order": "Fe opposed to Mn (spins opposed in all of the Fe4–Mn pairs at 3.75 Å, none of the Fe2–Fe5 pairs at 3.81 Å, none of the Fe1–Fe5 pairs at 3.82 Å, none of the Fe3–Fe4 pairs at 3.82 Å, all of the Fe1–Mn pairs at 5.17 Å and none of the Fe4–Fe5 pairs at 5.26 Å)", "energy_meV_per_magnetic_atom": -8.6}, {"order": "parallel spins", "energy_meV_per_magnetic_atom": 0}]}, "ground_state": {"method": "r²SCAN+U", "program": "dft", "energy_above_hull_meV_per_atom": 5}, "notes_on_the_results": {"notes": ["By their coarse meshes of k-points, the list's energies can be several meV off.", "The magnetic order is undecided, since the lowest states are too close to rank with confidence. One of them has opposed spins and no net moment, and the values are for another. Spins are opposed in all of the Fe4–Mn pairs at 3.75 Å and in all of the Fe3–Fe4 pairs at 3.80 Å.", "No state is clearly lower than this one, of those found from 52 collinear starts. The list's distances and energies, per Mn or Fe atom, are from rougher runs with fewer k-points, on the structure relaxed from parallel spins. With the two compared states relaxed and with the full k-points, this state lies 50 meV per Mn or Fe atom below parallel spins. The list leaves out further states, from −46 up.", "The electrons with a U may settle in several states, and this is the lowest that a search found in this cell."]}}